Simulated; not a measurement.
{"formula": "TlAgCa2Cl6", "space_group": "R3", "property": "effective masses", "method": {"name": "r²SCAN+rVV10 without spin–orbit coupling or phonons, as the bare bands' conductivity masses, averaged over each edge's carriers at 300 K", "program": "The DFT code and BoltzTraP2 26.3.1"}, "notes": ["A carrier's mass is the harmonic mean over directions.", "The distance to the next band is the least at one k-point, among the states within 0.1 eV of the edge.", "Spin–orbit coupling on its heavy atoms can change the masses markedly.", "Coordinates of k are in the reciprocal axes of the conventional cell.", "The remaining notes are on the crystal's structure and ground state.", "r²SCAN+rVV10 puts Cu's and Ag's filled d levels too high, so such a compound's gap is typically 1 to 2 eV too narrow, and can close.", "With spin–orbit coupling a gap in r²SCAN+rVV10 is usually too narrow, so it needn't be nearer the real one than the gap without."], "caution": "Some of these results are doubtful; see the notes after them.", "values": {"electron_mass_mₑ": 1.0, "electron_masses_by_direction_mₑ": {"in the ab plane": 0.86, "along c": 1.6}, "electron_density_of_states_mass_mₑ": 1.0, "effective_density_of_conduction_states_at_300_K_per_cm3": 2.5e+19, "conduction_bottom_at": "zone-boundary point k = (0, 0, 1.5)", "distance_to_the_next_conduction_band_eV": 1.17, "hole_mass_mₑ": 23, "hole_masses_by_direction_mₑ": {"in the ab plane": 23, "along c": 24}, "hole_density_of_states_mass_mₑ": 25, "effective_density_of_valence_states_at_300_K_per_cm3": 3.1e+21, "valence_top_at": "near k = (0.36, −0.13, 1.4)", "distance_to_the_next_valence_band_eV": 0.0}, "structure": {"cell": {"a": 7.149, "c": 18.531}, "sites": [["Tl", "3a", 0, 0, 0], ["Ag", "3a", 0, 0, 0.4759], ["Ca", "3a", 0, 0, 0.27], ["Ca", "3a", 0, 0, 0.78], ["Cl", "9b", 0.0091, 0.3589, 0.5305], ["Cl", "9b", 0.0136, 0.589, 0.0324]], "relaxed_in": "r²SCAN+rVV10", "starting_structure": "a calculated one from the Alexandria database"}, "ground_state": {"method": "r²SCAN+rVV10", "program": "dft", "energy_above_hull_meV_per_atom": 46, "magnetic_order": "none"}, "notes_on_the_results": {"on_the_method": {"known_error": "We have no test on bands as narrow as its holes', whose masses depend strongly on the functional, and whose real carriers often hop as small polarons."}}, "run_times": {"this_property": ["r²SCAN+rVV10 single point with band energies, 2 runs (10 atoms, 50 k-points): 11 s (bands at 1 k-point) and 27 s (bands at 40 k-points) on 4 vCPUs (Intel Xeon).", "r²SCAN+rVV10 single point with band energies, 4 runs (10 atoms, 50 k-points): from 7 s (bands at 82 k-points) to 26 s (bands at 320 k-points) on 16 vCPUs, summing to 60 s.", "BoltzTraP2, band interpolation and Boltzmann transport (10 atoms, 4 bands, 264 irreducible k-points): 5 s on 4 vCPUs (AMD EPYC).", "Together these used 19 vCPU-minutes."]}}